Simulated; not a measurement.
{"formula": "Cs8Au3Cl4F", "space_group": "R-3m", "property": "Mössbauer parameters", "of": {"nucleus": "197Au"}, "method": {"name": "r²SCAN+rVV10", "program": "dft", "known_error": "Those of linear gold(I) were 11 to 38% too small, and those of square-planar gold(III) up to 1.9 mm/s off, most of all where the measured one is near zero."}, "notes": ["Spin–orbit coupling is left out, which can move the gradients at and beside Au. In our tests it moved some heavy elements' by next to nothing, and Bi's in Bi₂Se₃ by over half.", "The line was fitted to shifts from −1.47 to +2.45 mm/s, so one outside that range may be further off.", "The remaining notes are on the crystal's structure and ground state.", "In our tests on compounds of Rh, Ir, Pd, Pt or Au with oxygen or a halogen, the gap in r²SCAN+rVV10 was typically 30 to 50% narrower than HSE06's, which may itself be too wide."], "structure": {"cell": {"a": 9.727, "c": 24.01}, "sites": [["Cs", "6c", 0, 0, 0.254], ["Cs", "18h", 0.1544, 0.8456, 0.5805], ["Au", "9d", 0.5, 0, 0.5], ["Cl", "3a", 0, 0, 0], ["Cl", "9e", 0.5, 0, 0], ["F", "3b", 0, 0, 0.5]], "relaxed_in": "r²SCAN+rVV10", "starting_structure": "a calculated one from the Alexandria database"}, "values": {"sites": {"Au": {"isomer_shift_mm_per_s": null, "quadrupole_splitting_mm_per_s": -0.19, "Vzz_1e21_V_per_m2": -1.69, "asymmetry": 0.68, "Vzz_axis": "at 52° to its shortest bond (to Cs)"}}}, "ground_state": {"method": "r²SCAN+rVV10", "program": "dft", "energy_above_hull_meV_per_atom": 95, "magnetic_order": "none"}, "notes_on_the_results": {"notes": ["The parameters are for atoms at rest. Velocities are for the γ ray of 77.3 keV. The splitting has the sign of eQVzz, for the ground level's tabulated quadrupole moment Q of +547 mb (Stone, IAEA, INDC(NDS)-0833, 2021).", "At Au the isomer shift comes out as +9.24 mm/s.", "By Löwdin's projections in the DFT code, Au's d orbitals hold 9.81 electrons, and dxy + dx²−y² − (dxz + dyz)/2 − dz² is −0.01, with z along the axis of Vzz. These counts move charge from anions to cations, so they compare only between sites with like neighbours, and to about 0.03 electron. A positive imbalance makes Vzz more positive, but uneven p orbitals, which aren't counted, often outweigh it.", "The isomer shift is against a source in Pt, from the density at the nucleus by a straight line that is fitted to the measured shifts of 12 sites. It misses those by nearly a fifth of their range, so the shift isn't given as a value.", "The remaining notes are on the crystal's structure and ground state.", "The crystal's relaxation began in space group C2/m with 16 atoms in the primitive cell, and ended within 0.03 Å of the higher symmetry of space group R-3m."]}, "run_times": {"this_property": ["r²SCAN+rVV10 single point with electric field gradients (16 atoms, 4×4×4 k-mesh): 60 s on 4 vCPUs (Intel Xeon).", "r²SCAN+rVV10 single point (16 atoms, 4×4×4 k-mesh): 29 s on 16 vCPUs (Intel Xeon).", "Together these used 12 vCPU-minutes."]}}